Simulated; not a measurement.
{"formula": "Cd4Te3Se", "space_group": "Pmm2", "property": "point defect", "of": {"defect": "Te on Se's site"}, "method": {"name": "DD-RSH-CAM supercell at one k-point, with the atoms held where r²SCAN+rVV10 left them after a search in PBEsol, and corrected for its size", "program": "VASP 6.6.1, with our DFT code for the band gap and the permittivities, and pydefect 0.10.1 for the correction", "known_error": "This sort of defect wasn't checked systematically, but donors' levels deeper than 0.1 eV were 0.4 eV from measured ones on average, and anion vacancies' 0.2 eV."}, "notes": ["Charges from +2 to −2 were calculated, in a supercell of 48 atoms whose images lie 11.1 Å apart. There, at one mean-value k-point, away from Γ, VASP relaxed 17 defect structures with PBEsol, and then, with r²SCAN+rVV10, the best at each charge that the defect held. A relaxation stops, often at its first step in the second functional, once it is predicted to gain under 4 meV more in the first or 8 meV in the second, and that gain is counted. One that runs out of steps may have up to 50 meV left. The size correction (after Kumagai and Oba) uses a static permittivity of 10.4 to 10.5 by axis.", "An electron that might trap itself beside it wasn't sought. Only the nearest neighbours are listed, so longer bonds may be left out.", "The remaining notes are on the crystal's structure and ground state.", "Without spin–orbit coupling, a narrow gap in r²SCAN+rVV10 of a compound of Sb, Te, Hg or Tl can be too wide as well as too narrow.", "With spin–orbit coupling a gap in r²SCAN+rVV10 is usually too narrow, so it needn't be nearer the real one than the gap without."], "values": {"host_band_gap_eV": 1.78, "stable_charges": [0], "transition_levels": []}, "structure": {"cell": {"a": 4.538, "b": 9.084, "c": 6.394}, "sites": [["Cd", "1a", 0, 0, 0], ["Cd", "1b", 0, 0.5, 0.0353], ["Cd", "2h", 0.5, 0.2618, 0.5], ["Te", "1c", 0.5, 0, 0.2603], ["Te", "2g", 0, 0.2581, 0.7595], ["Se", "1d", 0.5, 0.5, 0.2581]], "relaxed_in": "r²SCAN+rVV10", "starting_structure": "a calculated one from the Materials Project"}, "ground_state": {"method": "r²SCAN+rVV10", "program": "our DFT code", "energy_above_hull_meV_per_atom": 8, "magnetic_order": "none"}, "notes_on_the_results": {"notes": ["VASP then ran DD-RSH-CAM on one of the defect's structures and on the perfect cell, with the atoms held. Those are the states that were stable in r²SCAN or might become so, and the hybrid hasn't tested any other charge. The valence-band top is the perfect cell's highest level, moved by r²SCAN's step from its k-point to the true top, and the gap of 1.8 eV is DD-RSH-CAM's by our DFT code. These values leave out spin–orbit coupling, which narrows the ground state's gap by 0.21 eV. DD-RSH-CAM's share of exact exchange falls from 100% at short range to 14% at long range, which is the inverse of the crystal's electronic permittivity, and is half way between at 0.4 Å.", "The defect is neutral at every Fermi level, with no level found in the gap. No positive state was found to be stable in the gap. No negative state was found to be stable in the gap.", "Counting from the valence-band top, the study from r²SCAN+rVV10's energies, in HSE06's gap of 1.4 eV, has no level in the gap.", "At a charge of 0, it has 4 Cd at 2.81 Å, where Se had 4 Cd at 2.67 Å."]}, "run_times": {"this_property": ["Our DFT code, r²SCAN DFPT permittivity and Born charges with their ground state (8 atoms, 96 k-points, 576-point k-mesh for the density and further k-points of its own for the field's response): 66 s on 16 vCPUs (AMD EPYC).", "Our DFT code, RPA@r²SCAN dielectric matrix at one q-point with its ground state (8 atoms, 2 k-points, 1,100 empty bands, 150 eV screening cutoff): 11 s on 16 vCPUs (AMD EPYC).", "Our DFT code, DD-RSH-CAM single point (8 atoms, 72 k-points): 2.3 min on 16 vCPUs (Intel Xeon).", "Our DFT code, DD-RSH-CAM's screened stand-in single point with band energies (8 atoms, 72 k-points, bands at 1 k-point): 98 s on 16 vCPUs (AMD EPYC).", "Our DFT code, r²SCAN single point, 2 runs (8 atoms): 12 s (36 k-points) and 19 s (140 k-points) on 4 vCPUs.", "Our DFT code, r²SCAN single point with band energies, 3 runs (8 atoms): from 8 s (36 k-points, bands at 4 k-points) to 22 s (36 k-points, bands at 78 k-points) on 4 vCPUs, summing to 50 s.", "Our DFT code, HSE06 single point with band energies (8 atoms, 72 k-points, bands at 1 k-point): 98 s on 16 vCPUs (AMD EPYC).", "Our DFT code, r²SCAN DFPT Γ-point phonons, permittivity and Born charges with their ground state (8 atoms, 96 k-points, 350-point k-mesh for the density and further k-points of its own for the field's response): 18 min on 4 vCPUs (Intel Xeon 6975P-C).", "pydefect, finite-size charge corrections, 15 runs: 2 to 3 s each on 4 vCPUs (AMD EPYC), summing to 36 s.", "Its runs, timed or not, include those on the perfect crystal, and the semilocal search for the defect's structures."]}}